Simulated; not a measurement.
{"formula": "Mg4Pt2AgAu", "space_group": "R-3m", "property": "orbital make-up of the electronic states", "method": {"name": "r²SCAN, with Löwdin's projections of the states", "program": "our DFT code", "known_error": "In our tests on 61 crystals, our DFT code and VASP agreed within 0.05 eV on a centre and 1 point on a share nine times in ten, but another choice of orbitals often changes a share by 10 to 60% of itself, and typically moves a centre by 0.1 eV, or by 0.3 for an early metal's d and 0.7 for a metal's p."}, "notes": ["Our DFT code projects the states on free atoms' orbitals, made orthogonal by Löwdin's method, and our own script averages over energy, so counts and shares are approximate.", "A shell's centre is the mean energy of the middle 80% of its filled states, over all its element's atoms, and its marks are the means around their 10% and 90% points. Its count includes its share of the bonds, so a formally empty shell has one too.", "Energies are from the Fermi level, and states are counted down to −12 eV. A shell may have gaps between its marks, so its centre is a mean and needn't be a level. Weight in a distant band can pull a mark far out, and the centre too.", "Densities of states are of both spins, and are converged to about 5%, except beside narrow peaks and in dips. Those at the Fermi level are averaged over about 0.1 eV, so beside a steep edge they take in its tail.", "These states are calculated without spin–orbit coupling, which would split Au 5d and Pt 5d."], "caution": "Some of these results are doubtful; see the notes after them.", "values": {"filled_shells": {"Pt 5d": {"electrons_per_atom": 9.5, "centre_eV": -3.13, "lower_mark_eV": -4.8, "upper_mark_eV": -2.1}, "Ag 4d": {"electrons_per_atom": 9.9, "centre_eV": -5.49, "lower_mark_eV": -6.0, "upper_mark_eV": -4.2}, "Au 5d": {"electrons_per_atom": 9.8, "centre_eV": -5.22, "lower_mark_eV": -6.0, "upper_mark_eV": -3.5}}, "states_at_the_fermi_level_per_eV_per_atom": 0.3, "mean_states_per_eV_per_atom_in_ranges_from_the_fermi_level": {"−1.5 to 0 eV": 0.29, "−0.3 to 0 eV": 0.3, "0 to 0.3 eV": 0.29, "0 to 1.5 eV": 0.27}, "shares_at_the_fermi_level_percent": {"Pt 5d": 17, "Au 5d": 2, "Ag 4d": 1, "the rest": 79}, "states_at_the_fermi_level_per_eV_per_atom_of_its_element": {"Pt 5d": 0.21, "Ag 4d": 0.036, "Au 5d": 0.055}}, "structure": {"cell": {"a": 4.535, "c": 22.226}, "sites": [["Mg", "6c", 0, 0, 0.126], ["Mg", "6c", 0, 0, 0.3759], ["Pt", "6c", 0, 0, 0.2513], ["Ag", "3a", 0, 0, 0], ["Au", "3b", 0, 0, 0.5]], "relaxed_in": "r²SCAN", "starting_structure": "a calculated one from the Alexandria database"}, "ground_state": {"method": "r²SCAN", "program": "our DFT code", "energy_above_hull_meV_per_atom": 10, "magnetic_order": "none"}, "notes_on_the_results": {"notes": ["Within 1.5 eV of the Fermi level the density of states, per eV and atom and averaged over about 0.1 eV, is highest (0.33) at −1.10 eV. Within 1.5 eV of the Fermi level it is lowest (0.23) at −1.40 eV.", "The rest of the states lies in shells that aren't named, such as most elements' outer s, or in no orbital, as between the atoms. At the Fermi level it is so large that the named shells are a poor description. Most metals' empty p shells aren't projected on, so their neighbours' counts and shares take in part of that weight."]}, "run_times": {"this_property": ["Our DFT code, r²SCAN single point with density of states (8 atoms, 9×9×9 k-mesh, 17×17×17 k-mesh for the density of states): 22 s on 16 vCPUs (AMD EPYC)."]}}